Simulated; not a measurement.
{"formula": "CuAl2S4", "space_group": "I-42m", "property": "band gap", "method": {"name": "HSE06, without phonons or spin–orbit coupling", "program": "The DFT code, with its own PAW data", "known_error": "In our tests on 44 magnetic insulators of 3d metals, HSE06 missed the measured gap, mostly an edge of absorption, by 0.7 eV on average, and was usually too wide."}, "notes": ["The remaining notes are on the crystal's structure and ground state.", "r²SCAN can give a metal moments that are too large, or that the real one lacks, and can choose the wrong order."], "caution": "The crystal's structure or ground state is in some doubt; see the notes after the results.", "structure": {"cell": {"a": 5.079, "c": 11}, "sites": [["Cu", "2a", 0, 0, 0], ["Al", "4d", 0, 0.5, 0.25], ["S", "8i", 0.2448, 0.2448, 0.3749]], "relaxed_in": "r²SCAN", "starting_structure": "a calculated one from the Alexandria database"}, "values": {"band_gap_eV": 0.19, "gap_type": null, "least_direct_gap_eV": null, "sizes_of_the_largest_moments_within_atomic_spheres_μB": {"Cu": 0.5}}, "ground_state": {"method": "r²SCAN", "program": "dft", "energy_above_hull_meV_per_atom": 75, "band_gap_eV": 0.0, "magnetic_order": "ferromagnetic", "kind_of_order_is_decided_in_this_method": false}, "notes_on_the_results": {"notes": ["By itself the majority spin has a gap of 3.91 eV, and the minority spin one of 0.19.", "The band edges were sought over the whole zone, but the least direct gap wasn't.", "HSE06's state is the lowest that the DFT code found in a search among other orbitals, spin states and valences, in the ground state's cell and magnetic order.", "It lies 14 meV per atom below the state that HSE06 reaches without a search, which has no gap.", "Its electrons have less symmetry than the structure, which wasn't relaxed in that state.", "A distortion would probably widen the gap.", "The search can miss a lower state, and doesn't try orders of the charges or orbitals that need a larger cell.", "The gap is from a k-mesh of 147 points, and changes by under 1% on one of 400.", "The remaining notes are on the crystal's structure and ground state.", "Another structure of this formula, one from OQMD in space group Fd-3m, lies 28 meV per atom below the crystal.", "The magnetic order is undecided, since the lowest states are too close to rank with confidence."]}, "run_times": {"this_property": ["HSE06 single point (7 atoms, 147 k-points, spin-polarised): 29 s on 16 vCPUs (Intel Xeon).", "HSE06 search for a lower state of the electrons (7 atoms, 147 k-points, spin-polarised): 3.2 min on 16 vCPUs (Intel Xeon).", "HSE06 single point with a search for the band edges (7 atoms, 147 k-points, spin-polarised): 18 s on 16 vCPUs (Intel Xeon).", "HSE06 single point with a search for the band edges, on a denser k-mesh (7 atoms, 400 k-points, spin-polarised): 67 s on 16 vCPUs (Intel Xeon).", "Together these used 81 vCPU-minutes."]}}